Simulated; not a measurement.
{"formula": "C6H6CdINO3", "space_group": "P-1", "property": "Seebeck coefficient against doping and temperature", "of": {"carriers": "holes"}, "method": {"name": "Boltzmann equation at a constant relaxation time, on r²SCAN's bands with spin–orbit coupling and without rVV10", "program": "The DFT code and BoltzTraP2 26.3.1", "known_error": "In our only tests with gaps over 1 eV in r²SCAN, on three oxides and TiCoSb, whose gaps reach 2.2 eV, it fell short of all 14 measured coefficients, typically by a third. Our checks add no k-points between the lines that a note describes, so a value can occasionally be off by several times what they show, above all where many bands cross near an edge, as in a supercell."}, "notes": ["Each mass is that of one parabolic band with as many holes and the same conductivity or Seebeck coefficient.", "The values without an axis are for grains of all orientations side by side. In so low a symmetry the axes are the conductivity's principal ones, which are found anew at each doping and temperature.", "While one sign of carrier conducts, the coefficient depends on how the relaxation time changes with energy, and not on its length. The second set of values has scattering in proportion to the density of states, which in doped crystals missed measurements by more, nearly always falling short, and sometimes had the wrong sign.", "The highest power factor is sought among the dopings of 10¹⁷ to 10²¹ per cm³ that give the coefficient the carriers' own sign, and leave the Fermi level within 0.5 eV of the gap.", "Doping only moves the Fermi level in the static crystal's bands, which is crude at 10²¹ per cm³. Phonon drag and polarons are left out, and whether the crystal can be so doped or so heated isn't calculated.", "The remaining notes are on the crystal's structure and ground state.", "The gap in r²SCAN+rVV10 is typically 20 to 30% too narrow, by our tests.", "With spin–orbit coupling a gap in r²SCAN+rVV10 is usually too narrow, so it needn't be nearer the real one than the gap without."], "caution": "Some of these results are doubtful; see the notes after them.", "values": {"net_doping_per_cm3": [1e+18, 1e+19, 1e+20, 1e+21], "seebeck_coefficient_microvolt_per_K": {"300 K": [725, 526, 326, 113], "600 K": [747, 549, 350, 142], "900 K": [770, 572, 373, 170]}, "seebeck_coefficient_with_scattering_by_density_of_states_microvolt_per_K": {"300 K": [730, 531, 332, 125], "600 K": [766, 568, 369, 167], "900 K": [792, 593, 394, 194]}, "seebeck_coefficient_by_axis_microvolt_per_K": {"best conducting": {"300 K": [723, 525, 325, 111], "600 K": [744, 545, 346, 138], "900 K": [764, 565, 366, 163]}, "second": {"300 K": [727, 528, 328, 115], "600 K": [751, 552, 353, 147], "900 K": [773, 575, 376, 174]}, "third": {"300 K": [728, 529, 329, 118], "600 K": [761, 562, 363, 161], "900 K": [801, 603, 404, 208]}}, "conductivity_over_relaxation_time_1e18_per_ohm_m_s": {"300 K": [0.0016, 0.016, 0.16, 1.3], "600 K": [0.00094, 0.0094, 0.093, 0.78], "900 K": [0.00068, 0.0068, 0.067, 0.58]}, "conductivity_over_relaxation_time_by_axis_1e18_per_ohm_m_s": {"best conducting": {"300 K": [0.0031, 0.031, 0.31, 2.5], "600 K": [0.0018, 0.018, 0.17, 1.4], "900 K": [0.0012, 0.012, 0.12, 1.0]}, "second": {"300 K": [0.0014, 0.014, 0.14, 1.2], "600 K": [0.00084, 0.0084, 0.083, 0.7], "900 K": [0.00061, 0.0061, 0.061, 0.53]}, "third": {"300 K": [0.00038, 0.0038, 0.038, 0.31], "600 K": [0.00023, 0.0023, 0.023, 0.2], "900 K": [0.00018, 0.0018, 0.018, 0.17]}}, "fermi_level_below_the_valence_band_top_eV": {"300 K": [-0.18, -0.12, -0.06, 0.0], "600 K": [-0.4, -0.28, -0.16, -0.03], "900 K": [-0.62, -0.44, -0.26, -0.07]}, "conductivity_mass_in_electron_masses": {"300 K": [17, 17, 17, 21], "600 K": [30, 30, 30, 36], "900 K": [42, 42, 42, 48]}, "seebeck_mass_in_electron_masses": {"300 K": [6.0, 6.0, 5.8, 4.2], "600 K": [3.6, 3.6, 3.5, 2.8], "900 K": [2.8, 2.8, 2.8, 2.5]}, "highest_power_factor_over_relaxation_time_1e10_W_per_m_K2_s": {"300 K": 2.5, "600 K": 1.8, "900 K": 1.7}, "doping_at_that_power_factor_per_cm3": {"300 K": 4e+20, "600 K": 5e+20, "900 K": 7e+20}, "seebeck_coefficient_at_that_power_factor_microvolt_per_K": {"300 K": 203, "600 K": 203, "900 K": 198}, "gap_of_these_bands_eV": 3.33}, "structure": {"cell": {"a": 7.363, "b": 7.991, "c": 8.86, "alpha": 104.05, "beta": 93.16, "gamma": 114.25}, "sites": [["N", "2i", 0.2124, 0.3476, 0.1998], ["H", "2i", 0.1553, 0.2045, 0.3699], ["H", "2i", 0.2699, 0.4706, 0.0179], ["H", "2i", 0.2897, 0.9255, 0.9436], ["H", "2i", 0.3254, 0.2036, 0.8434], ["H", "2i", 0.3631, 0.1194, 0.5264], ["H", "2i", 0.3854, 0.322, 0.6205], ["Cd", "2i", 0.2009, 0.614, 0.361], ["C", "2i", 0.1949, 0.2001, 0.2532], ["C", "2i", 0.2116, 0.8888, 0.2318], ["C", "2i", 0.2234, 0.0462, 0.1651], ["C", "2i", 0.2583, 0.3476, 0.0554], ["C", "2i", 0.2687, 0.0454, 0.0145], ["C", "2i", 0.2873, 0.1987, 0.9592], ["O", "2i", 0.1959, 0.735, 0.1412], ["O", "2i", 0.2191, 0.9169, 0.3809], ["O", "2i", 0.4451, 0.2332, 0.6173], ["I", "2i", 0.245, 0.5766, 0.6741]], "relaxed_in": "r²SCAN+rVV10", "starting_structure": "a measured one from the Crystallography Open Database"}, "ground_state": {"method": "r²SCAN+rVV10", "program": "dft", "energy_above_hull_meV_per_atom": 163, "magnetic_order": "none"}, "notes_on_the_results": {"notes": ["The holes are so heavy that they may hop rather than move in bands, which the calculation assumes.", "The bands have a gap of 3.33 eV, against a gap of 3.46 eV without spin–orbit coupling.", "Within 0.3 eV of their top, the valence bands have maxima at the zone-boundary point k = (0, 0.5, −0.5) (one valley) and at the zone-boundary point k = (0, 0.5, −0.5) (one valley, 0.13 eV lower). Here k is in the reciprocal axes of the conventional cell. Valleys with a barrier of under 15 meV between them count as one. Where two bands cross, the interpolation can make the crossing look like a valley.", "The sums count the calculated bands' states within 1.2 eV of the band edges, with BoltzTraP2's limit on the Fermi function's argument (fd._FD_XMAX) set to 60. For the second set, our script finds the mean squared velocity at each energy in bins of 0.005 meV, on up to eight randomly shifted k-meshes.", "BoltzTraP2 interpolated the bands from 388 k-points that symmetry leaves distinct, and misses further points near the edges by about 1 meV. The crystal's lattice planes lie up to 8.5 Å apart, so each k-point near a band edge was put on a line of 16 across the zone, at right angles to those planes. As a check, the sums were repeated with lines of half as many, and with a Fourier series that is smoother from one line to the next, each time with other random shifts. That changes the given tables of Seebeck coefficients and conductivities by 1% or less, with a coefficient's size taken as at least 86 μV/K and at most 500."]}, "run_times": {"this_property": ["r²SCAN single point, 2 runs (36 atoms): 9 s (3×3×3 k-mesh) and 12 s (96 k-points) on 16 vCPUs (AMD EPYC).", "r²SCAN single point with band energies, 2 runs (36 atoms, 3×3×3 k-mesh): 14 s (bands at 51 k-points) and 23 s (bands at 106 k-points) on 16 vCPUs (AMD EPYC).", "r²SCAN+SOC single point with band energies, 2 runs (36 atoms, 3×3×3 k-mesh): 58 s (bands at 50 k-points) and 60 s (bands at 40 k-points) on 16 vCPUs (Intel Xeon).", "r²SCAN+SOC single point with band energies, 2 runs (36 atoms, 3×3×3 k-mesh, bands at 172 k-points): 3.3 to 4.2 min each on 16 vCPUs (Intel Xeon).", "BoltzTraP2, band interpolation and Boltzmann transport, 3 runs (36 atoms, 12 bands): from 15 s (196 irreducible k-points) to 19 s (388 irreducible k-points) on 4 vCPUs (Intel Xeon), summing to 50 s.", "BoltzTraP2, band interpolation and search for valleys (36 atoms, 12 bands, 50 irreducible k-points): 2 s on 4 vCPUs (Intel Xeon).", "Together these used 2.8 vCPU-hours."]}}